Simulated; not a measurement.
{"formula": "CsCaErBr6", "space_group": "P312", "property": "orbital make-up of the electronic states", "method": {"name": "r²SCAN+rVV10, with Löwdin's projections of the states", "program": "our DFT code", "known_error": "In our tests on 61 crystals, our DFT code and VASP agreed within 0.05 eV on a centre and 1 point on a share nine times in ten, but another choice of orbitals often changes a share by 10 to 60% of itself, and typically moves a centre by 0.1 eV, or by 0.3 for an early metal's d and 0.7 for a metal's p."}, "notes": ["Our DFT code projects the states on free atoms' orbitals, made orthogonal by Löwdin's method, and our own script averages over energy, so counts and shares are approximate.", "A shell's centre is the mean energy of the middle 80% of its filled states, over all its element's atoms, and its marks are the means around their 10% and 90% points. Its count includes its share of the bonds, so a formally empty shell has one too.", "Energies are from the valence-band top, and states are counted down to −17 eV. A shell may have gaps between its marks, so its centre is a mean and needn't be a level. Weight in a distant band can pull a mark far out, and the centre too.", "The shares of the highest filled and the lowest empty state are means over any states that are degenerate with them. Those within 0.3 eV can differ, since a flatter band nearby can outweigh that state.", "The rest of the states lies in shells that aren't named, such as most elements' outer s, or in no orbital, as between the atoms. Most metals' empty p shells aren't projected on, so their neighbours' counts and shares take in part of that weight.", "The empty d shell of Ca is projected on for the shares, and not for the counts.", "The empty d shell of Cs isn't projected on, so the other atoms' shares take in part of that weight.", "The d shells of Ca and Er are wide enough to take in part of the neighbours' states, so their weight in the filled states can be too high.", "These states are calculated without spin–orbit coupling, which would split Br 4p and Cs 5p.", "The remaining notes are on the crystal's structure and ground state.", "Er is calculated as trivalent, with its 4f electrons held in the core, so their moment and levels are left out. Its PAW file is pslibrary's, regenerated with an added f projector that was set by agreement with VASP.", "The gap in r²SCAN+rVV10 is usually too narrow, but the 4f levels that are left out, above all Pr's and Tb's, can really lie inside a wide gap, and make the real one narrower still."], "structure": {"cell": {"a": 7.345, "c": 7.737}, "sites": [["Cs", "1a", 0, 0, 0], ["Ca", "1d", "1/3", "2/3", 0.5], ["Er", "1f", "2/3", "1/3", 0.5], ["Br", "6l", 0.3822, 0.0115, 0.7104]], "relaxed_in": "r²SCAN+rVV10", "starting_structure": "a calculated one from the Alexandria database"}, "values": {"filled_shells": {"Cs 5p": {"electrons_per_atom": 6.0, "centre_eV": -6.11, "lower_mark_eV": -6.1, "upper_mark_eV": -6.1}, "Er 5d": {"electrons_per_atom": 1.7, "centre_eV": null, "lower_mark_eV": null, "upper_mark_eV": -0.8}, "Br 4p": {"electrons_per_atom": 5.6, "centre_eV": -0.88, "lower_mark_eV": -1.8, "upper_mark_eV": -0.1}}, "shares_within_0.3_eV_of_the_valence_band_top_percent": {"Br 4p": 97, "Ca 3d": 1, "the rest": 1}, "shares_within_0.3_eV_of_the_conduction_band_bottom_percent": {"Er 5d": 73, "Br 4p": 10, "Ca 3d": 7, "the rest": 10}, "shares_of_the_highest_filled_state_percent": {"Br 4p": 98, "Ca 3d": 1, "the rest": 1}, "shares_of_the_lowest_empty_state_percent": {"Er 5d": 72, "Br 4p": 9, "Ca 3d": 9, "the rest": 10}}, "ground_state": {"method": "r²SCAN+rVV10", "program": "our DFT code", "energy_above_hull_meV_per_atom": 30, "magnetic_order_without_4f_moments": "none"}, "notes_on_the_results": {"notes": ["Part of Er 5d lies far down, among the s bands, which pull its lower mark down to −13.0 eV, and can pull its centre too, which comes out at −2.64 eV, so neither is given as a value.", "The highest energy at which Cs 5p holds most of the states is −6.09 eV, and the next band begins 3.70 eV above that."]}, "run_times": {"this_property": ["Our DFT code, r²SCAN+rVV10 single point with density of states, 2 runs (9 atoms, 4×4×4 k-mesh, 567-point k-mesh for the density of states): 14 to 15 s each on 16 vCPUs (AMD EPYC).", "Of these, the runs added for the analysis of the shells (methods run: r²SCAN+rVV10) used 4.0 vCPU-minutes.", "Of these, the runs added for the analysis of the band edges (methods run: r²SCAN+rVV10) used 3.7 vCPU-minutes.", "A calculation may also rest on runs that weren't added for it."]}}